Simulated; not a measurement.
{"material": "amorphous SiO₂/largely crystalline HfO₂ with an oxide layer of 75% Ca and 25% Nb", "family": "dipole layers between amorphous silica and largely crystalline hafnia", "design": {"dopant": "Nb", "codopant": "Ca", "share": 75}, "added_cations_1e14_per_cm2": {"Ca": 5.44, "Nb": 1.81}, "method": "Learned potentials made this structure. NEP89 quenched the two films, and PET-MAD relaxed them, and then, with every mass set to 25 u, melted the middle of the stack at 5000 K, held it at 3200 K for 4.5 ps, cooled it to 1400 K in 9 ps and then to 100 K, and relaxed it. r²SCAN at 500 eV (PAW, Γ point, dipole correction) then relaxed it for up to 12 steps, towards 0.12 eV/Å. Atoms tagged 0 stayed where the potentials put them, and those tagged 2 moved as one body. The undoped stacks' and crystalline oxides' values were calculated beforehand in the DFT code, with the same PAW files. A threshold shift is the vacuum step of a blank, which is the same stack with a layer of HfO₂, less this stack's.", "check_against_measurements": "This method missed its check: for six elements, differences between mean shifts were 0.32 V off, where 0.25 was allowed and predicting no change gives 0.44. That supports a large change's direction, and not its size. The other quantities are unchecked. No measured shift was compared for Ca. No measured shift was compared for Nb.", "limits": "There is no silicon channel, gate metal or fixed charge, and the layer was put at the interface by hand. The potentials have no explicit long-range electrostatics. PET-MAD's energies favour large dipoles more than r²SCAN's do, so it probably exaggerates differences between layers. The slab's free faces can set its gap. The melt's height is fixed by an assumed volume for each oxide, which the added thickness mostly repeats.", "note": "This is one small glass. Its step scatters from glass to glass by 0.6 to 1.2 V, depending on the layer, so only the mean of many is a prediction. A state's shares are as the DFT code divides it among the atoms, and another division would give other shares.", "zero_of_the_shifts": "The blank only adds HfO₂ to HfO₂, which should shift nothing, yet its vacuum step lies 0.26 ± 0.05 V from that of the stack with no layer, for an unknown cause. So the zero of these shifts is unsure by about that much, and those from the blank were mostly more negative than the measured ones.", "threshold_shift_of_all_cells_V": {"mean": -0.777, "standard_error": 0.077, "cells": 128, "mean_from_the_stack_with_no_layer": -0.513}, "r2SCAN": {"vacuum_step_hafnia_less_silica_eV": -0.703, "slab_gap_eV": 4.487, "highest_filled_state_shares": {"O": 0.95, "Si": 0.01, "Hf": 0.02, "Ca": 0.01, "Nb": 0.01}, "lowest_empty_state_shares": {"O": 0.39, "Si": 0.0, "Hf": 0.6, "Ca": 0.0, "Nb": 0.0}, "threshold_shift_V": -1.126, "largest_force_left_eV_per_angstrom": 0.116, "dopants": {"Ca": {"effective_coordination_number": 4.55, "oxygen_bond_angstrom": 2.346, "share_of_its_oxygens_on_Si": 0.31, "share_of_its_oxygens_on_Hf": 0.65}, "Nb": {"effective_coordination_number": 4.3, "oxygen_bond_angstrom": 1.885, "share_of_its_oxygens_on_Si": 0.4, "share_of_its_oxygens_on_Hf": 0.4}}, "Si_O_Si_bridges": 44, "oxygens_on_one_Si": 8, "O_O_bonds": 0}, "structure_from_the_learned_potentials": {"cell_angstrom": [10.5, 10.5, 29.0], "elements": "O O Si O O Si O O O O Si Si O Si O O Si Si Si O Si O O O Si Si O O O O Si Si O O O O Si O O O O O Si O Si Si O Si O O O O Si O O O O O O O O Si O Si Si Si O O Si O O O O O Hf O O O O O O Hf Hf Hf Hf O Hf Hf O O O O O O O Hf O Hf O O O O O O Hf O Hf Hf O O Hf O Hf O O O O O Hf Hf Hf O O Hf O O O Hf O O O Hf Hf O O Hf O O O O Hf Hf O O O O Ca Ca O O O Nb O O O Nb Ca Ca Ca O O Ca O", "tags": "1001110011011110011100101001010001101000000101000011000101100111111101012112212121111221111122222121122112221122212211111111222211122122121122221111111111111111111", "positions_angstrom": [[1.124, 5.739, 11.834], [4.109, 6.675, 7.459], [1.584, 4.051, 7.982], [8.348, 10.385, 12.537], [7.899, 6.462, 10.211], [1.98, 4.521, 11.127], [2.352, 7.379, 5.706], [8.678, 5.124, 7.599], [2.605, 1.66, 10.035], [6.842, 4.149, 10.983], [1.629, 8.667, 6.426], [8.457, 6.792, 11.701], [9.781, 7.655, 11.768], [2.375, 8.391, 9.547], [5.79, 9.905, 12.133], [1.655, 8.47, 8.053], [7.398, 9.168, 8.515], [3.988, 6.526, 11.214], [7.349, 9.439, 11.722], [0.807, 2.873, 16.251], [3.836, 0.393, 6.284], [2.869, 3.189, 7.514], [1.018, 7.814, 13.595], [0.127, 3.354, 7.818], [0.24, 7.542, 15.109], [7.943, 5.652, 6.235], [7.91, 9.407, 5.415], [1.419, 8.267, 10.85], [6.96, 10.434, 7.595], [3.361, 7.122, 9.856], [5.672, 6.67, 7.879], [6.789, 10.482, 5.974], [5.194, 10.15, 5.734], [3.299, 9.664, 9.805], [3.523, 4.971, 11.332], [5.534, 3.272, 6.64], [0.833, 7.332, 12.03], [0.074, 8.82, 5.938], [6.182, 8.06, 8.575], [6.534, 6.389, 6.548], [7.602, 4.289, 5.363], [2.514, 9.981, 6.032], [3.943, 3.288, 6.285], [5.154, 1.012, 10.18], [9.007, 8.393, 6.141], [5.214, 0.96, 11.807], [3.984, 0.674, 7.89], [2.973, 6.073, 6.453], [8.116, 2.613, 7.266], [3.692, 1.853, 5.53], [8.99, 3.673, 9.731], [1.65, 4.397, 9.575], [9.042, 3.619, 8.114], [3.614, 4.779, 5.631], [7.008, 1.477, 5.33], [5.575, 6.488, 11.185], [8.846, 6.849, 5.588], [1.125, 0.637, 12.102], [9.013, 2.694, 12.103], [8.65, 8.45, 7.739], [5.913, 5.393, 8.847], [3.746, 0.67, 9.45], [6.155, 2.012, 12.523], [8.437, 3.9, 11.247], [2.243, 1.605, 11.652], [6.538, 5.565, 10.294], [7.416, 7.898, 12.359], [1.777, 3.176, 11.998], [7.038, 2.917, 6.1], [7.63, 9.512, 10.099], [1.665, 5.462, 7.204], [3.689, 1.153, 12.34], [0.476, 5.997, 23.664], [9.062, 4.116, 17.75], [2.703, 4.432, 19.503], [8.116, 7.738, 21.655], [5.395, 0.742, 21.85], [3.91, 0.747, 17.802], [8.16, 2.486, 23.609], [6.976, 9.188, 19.208], [0.47, 2.497, 23.669], [5.375, 9.607, 18.067], [3.033, 7.654, 19.486], [10.279, 2.536, 18.008], [2.334, 1.564, 16.351], [0.468, 9.499, 23.67], [6.868, 4.237, 23.237], [8.38, 7.708, 19.46], [9.598, 8.019, 17.94], [1.458, 10.442, 15.798], [5.86, 3.448, 16.527], [4.856, 4.382, 13.791], [8.116, 4.235, 21.651], [8.16, 9.483, 23.615], [5.395, 4.242, 21.847], [1.618, 7.748, 23.241], [0.145, 0.745, 21.853], [2.77, 0.583, 19.551], [2.866, 7.754, 21.654], [7.193, 6.228, 18.718], [9.752, 8.839, 15.317], [8.116, 0.734, 21.657], [5.395, 7.746, 21.849], [9.358, 0.527, 17.79], [5.182, 2.592, 18.18], [0.143, 7.747, 21.854], [4.28, 2.493, 22.136], [6.866, 7.738, 23.24], [4.114, 9.6, 20.0], [6.272, 3.69, 19.316], [1.616, 0.747, 23.244], [8.165, 5.982, 23.61], [9.531, 2.492, 22.138], [9.035, 2.39, 19.843], [5.719, 2.491, 23.664], [2.911, 9.499, 23.614], [3.672, 3.998, 17.846], [0.962, 3.619, 19.119], [8.053, 4.488, 19.431], [0.494, 9.42, 17.358], [5.589, 2.736, 14.71], [3.781, 2.393, 19.944], [9.425, 1.248, 14.691], [8.154, 0.517, 19.491], [2.866, 4.245, 21.651], [2.916, 5.997, 23.605], [2.914, 2.5, 23.612], [9.533, 5.991, 22.138], [1.749, 9.222, 18.947], [6.508, 0.99, 18.352], [4.107, 5.957, 20.055], [9.529, 9.494, 22.141], [6.865, 0.737, 23.241], [9.368, 9.527, 20.099], [5.722, 5.991, 23.661], [4.283, 5.994, 22.132], [9.393, 5.984, 20.048], [0.145, 4.242, 21.853], [1.825, 6.2, 18.93], [1.364, 1.126, 18.228], [1.621, 4.245, 23.239], [4.279, 9.495, 22.139], [5.718, 9.49, 23.667], [2.866, 0.751, 21.657], [2.15, 5.049, 14.613], [3.613, 7.192, 12.653], [5.282, 5.813, 17.483], [0.07, 10.139, 13.605], [4.356, 7.861, 18.043], [10.091, 6.089, 15.205], [3.826, 1.894, 15.155], [3.7, 5.755, 14.092], [6.071, 9.228, 16.31], [8.832, 5.259, 12.179], [1.263, 7.753, 16.373], [8.066, 1.738, 13.567], [8.063, 10.244, 16.023], [0.041, 4.099, 14.345], [0.082, 5.926, 17.562], [4.564, 6.768, 15.353], [7.61, 3.357, 14.316], [5.138, 8.845, 14.382], [6.657, 0.918, 14.726]]}, "structure_after_r2SCAN": {"cell_angstrom": [10.5, 10.5, 29.0], "elements": "O O Si O O Si O O O O Si Si O Si O O Si Si Si O Si O O O Si Si O O O O Si Si O O O O Si O O O O O Si O Si Si O Si O O O O Si O O O O O O O O Si O Si Si Si O O Si O O O O O Hf O O O O O O Hf Hf Hf Hf O Hf Hf O O O O O O O Hf O Hf O O O O O O Hf O Hf Hf O O Hf O Hf O O O O O Hf Hf Hf O O Hf O O O Hf O O O Hf Hf O O Hf O O O O Hf Hf O O O O Ca Ca O O O Nb O O O Nb Ca Ca Ca O O Ca O", "tags": "1001110011011110011100101001010001101000000101000011000101100111111101012112212121111221111122222121122112221122212211111111222211122122121122221111111111111111111", "positions_angstrom": [[1.004, 5.704, 11.714], [4.109, 6.675, 7.459], [1.584, 4.051, 7.982], [8.342, 10.313, 12.544], [7.826, 6.433, 10.2], [1.904, 4.474, 11.131], [2.352, 7.379, 5.706], [8.678, 5.124, 7.599], [2.55, 1.544, 10.002], [6.809, 4.081, 10.97], [1.629, 8.667, 6.426], [8.4, 6.762, 11.676], [9.711, 7.639, 11.622], [2.372, 8.349, 9.543], [5.757, 9.844, 12.1], [1.655, 8.47, 8.053], [7.398, 9.168, 8.515], [3.926, 6.506, 11.251], [7.325, 9.406, 11.716], [0.82, 2.649, 16.292], [3.836, 0.393, 6.284], [2.869, 3.189, 7.514], [0.895, 7.684, 13.531], [0.127, 3.354, 7.818], [0.144, 7.364, 15.042], [7.943, 5.652, 6.235], [7.91, 9.407, 5.415], [1.407, 8.254, 10.84], [6.96, 10.434, 7.595], [3.308, 7.036, 9.866], [5.672, 6.67, 7.879], [6.789, 10.482, 5.974], [5.194, 10.15, 5.734], [3.366, 9.573, 9.779], [3.42, 4.963, 11.493], [5.534, 3.272, 6.64], [0.738, 7.29, 11.949], [0.074, 8.82, 5.938], [6.182, 8.06, 8.575], [6.534, 6.389, 6.548], [7.602, 4.289, 5.363], [2.514, 9.981, 6.032], [3.943, 3.288, 6.285], [5.135, 0.991, 10.178], [9.007, 8.393, 6.141], [5.185, 0.907, 11.804], [3.984, 0.674, 7.89], [2.973, 6.073, 6.453], [8.116, 2.613, 7.266], [3.692, 1.853, 5.53], [8.974, 3.671, 9.727], [1.715, 4.375, 9.56], [9.042, 3.619, 8.114], [3.614, 4.779, 5.631], [7.008, 1.477, 5.33], [5.511, 6.392, 11.212], [8.846, 6.849, 5.588], [1.105, 0.546, 12.094], [9.003, 2.666, 12.093], [8.65, 8.45, 7.739], [5.913, 5.393, 8.847], [3.743, 0.605, 9.446], [6.159, 1.919, 12.526], [8.41, 3.869, 11.248], [2.198, 1.532, 11.62], [6.495, 5.506, 10.308], [7.363, 7.856, 12.359], [1.705, 3.096, 11.932], [7.038, 2.917, 6.1], [7.629, 9.495, 10.099], [1.665, 5.462, 7.204], [3.659, 1.136, 12.312], [0.427, 5.622, 23.555], [9.089, 3.796, 17.691], [2.671, 4.008, 19.397], [8.068, 7.363, 21.546], [5.347, 0.367, 21.741], [3.877, 0.367, 17.736], [8.112, 2.111, 23.501], [6.912, 8.832, 19.074], [0.422, 2.122, 23.56], [5.309, 9.24, 17.924], [2.983, 7.256, 19.365], [10.264, 2.192, 17.999], [2.372, 1.362, 16.367], [0.42, 9.124, 23.562], [6.82, 3.862, 23.128], [8.323, 7.358, 19.351], [9.551, 7.73, 17.856], [1.461, 10.259, 15.738], [5.853, 3.288, 16.536], [4.735, 4.11, 13.726], [8.068, 3.86, 21.543], [8.112, 9.108, 23.507], [5.347, 3.867, 21.738], [1.57, 7.373, 23.132], [0.097, 0.37, 21.744], [2.739, 0.193, 19.47], [2.818, 7.378, 21.546], [7.146, 5.856, 18.606], [9.691, 8.681, 15.273], [8.068, 0.359, 21.548], [5.347, 7.37, 21.74], [9.318, 0.21, 17.707], [5.173, 2.212, 18.092], [0.095, 7.372, 21.746], [4.232, 2.118, 22.027], [6.818, 7.363, 23.131], [4.076, 9.209, 19.896], [6.243, 3.275, 19.262], [1.568, 0.372, 23.136], [8.117, 5.607, 23.501], [9.483, 2.117, 22.03], [8.963, 2.026, 19.751], [5.671, 2.116, 23.555], [2.863, 9.124, 23.506], [3.486, 3.395, 17.689], [0.955, 3.106, 19.236], [8.006, 4.137, 19.338], [0.459, 9.2, 17.296], [5.595, 2.588, 14.715], [3.812, 2.001, 19.86], [9.485, 1.226, 14.65], [8.086, 0.157, 19.392], [2.818, 3.87, 21.542], [2.868, 5.622, 23.496], [2.865, 2.125, 23.504], [9.485, 5.616, 22.029], [1.713, 8.843, 18.87], [6.499, 0.615, 18.144], [4.07, 5.56, 19.92], [9.481, 9.119, 22.033], [6.816, 0.362, 23.133], [9.3, 9.178, 19.992], [5.674, 5.616, 23.552], [4.235, 5.619, 22.024], [9.347, 5.637, 19.93], [0.097, 3.867, 21.744], [1.816, 5.766, 18.766], [1.306, 0.718, 18.158], [1.572, 3.87, 23.13], [4.23, 9.12, 22.031], [5.67, 9.115, 23.559], [2.818, 0.376, 21.549], [2.005, 4.811, 14.473], [3.595, 7.175, 12.69], [5.232, 5.465, 17.373], [0.177, 10.072, 13.709], [4.304, 7.497, 17.925], [9.973, 5.922, 15.133], [3.908, 1.641, 15.208], [3.567, 5.486, 13.956], [5.997, 8.926, 16.149], [8.755, 5.241, 12.175], [1.204, 7.54, 16.274], [8.086, 1.65, 13.555], [7.957, 10.021, 15.979], [-0.14, 3.83, 14.456], [0.016, 5.683, 17.457], [4.451, 6.44, 15.244], [7.612, 3.276, 14.303], [5.128, 8.428, 14.203], [6.715, 0.834, 14.724]]}, "run_times": ["melt and quench of 2 cells with the learned potential PET-MAD, 64 runs (163 atoms): 3,437 to 7,328 s each on 4 vCPUs (AMD EPYC).", "r²SCAN relaxation, 128 runs (163 atoms): 124 to 927 s each on 16 vCPUs (AMD EPYC, Intel Xeon).", "HSE06 single point, 4 runs (163 atoms): 582 to 1,084 s each on 16 vCPUs (AMD EPYC, Intel Xeon)."]}